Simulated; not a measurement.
{"formula": "BaAuF6", "space_group": "P-1", "property": "electric field gradients and quadrupole couplings", "method": {"name": "r²SCAN", "program": "dft", "known_error": "These runs use the DFT code's usual PAW data, as the ground state did."}, "notes": ["The gradients are for atoms at rest. Vzz is the tensor's principal value of largest size. A coupling is the size of eQVzz/h, for the isotope's tabulated quadrupole moment Q (Stone, IAEA, INDC(NDS)-0833, 2021). A site's number counts its element's sites in the structure's order.", "Spin–orbit coupling is left out, which can move the gradients at and beside Au. In our tests it moved some heavy elements' by next to nothing, and Bi's in Bi₂Se₃ by over half.", "The gradients are those of the magnetic state, whose order, uneven filling of the orbitals or slight distortion can give a site a gradient or an asymmetry that the structure's symmetry forbids. Where it makes a site's atoms differ, the largest is given. An NQR line leaves out the hyperfine field of that order, which would split it.", "The remaining notes are on the crystal's structure and ground state.", "r²SCAN can choose the wrong magnetic order, or give one to a crystal that really has none."], "caution": "The crystal's structure or ground state is in some doubt; see the notes after the results.", "structure": {"cell": {"a": 4.681, "b": 5.037, "c": 5.121, "alpha": 95.88, "beta": 98.38, "gamma": 98.03}, "sites": [["Ba", "1a", 0, 0, 0], ["Au", "1h", 0.5, 0.5, 0.5], ["F", "2i", 0.1543, 0.56, 0.2688], ["F", "2i", 0.269, 0.1654, 0.5564], ["F", "2i", 0.4367, 0.7462, 0.851]], "relaxed_in": "r²SCAN", "starting_structure": "a calculated one from the Alexandria database"}, "values": {"sites": {"Ba": {"Vzz_1e21_V_per_m2": -9.37, "asymmetry": 0.39, "isotope": "137Ba", "quadrupole_coupling_size_MHz": 53.5, "highest_NQR_line_MHz": 27.4}, "Au": {"Vzz_1e21_V_per_m2": -24.7, "asymmetry": 0.12, "Vzz_axis": "towards a neighbouring F", "isotope": "197Au", "quadrupole_coupling_size_MHz": 327, "highest_NQR_line_MHz": 164}, "F1": {"Vzz_1e21_V_per_m2": 24.1, "asymmetry": 0.14}, "F2": {"Vzz_1e21_V_per_m2": 24.1, "asymmetry": 0.13}, "F3": {"Vzz_1e21_V_per_m2": 15.5, "asymmetry": 0.2}}}, "ground_state": {"method": "r²SCAN", "program": "dft", "energy_above_hull_meV_per_atom": 22, "magnetic_order": "antiferromagnetic"}, "notes_on_the_results": {"notes": ["By Löwdin's projections in the DFT code, Au's d orbitals hold 8.54 electrons, and dxy + dx²−y² − (dxz + dyz)/2 − dz² is −0.48, with z along the axis of Vzz. These counts move charge from anions to cations, so they compare only between sites with like neighbours, and to about 0.03 electron. A positive imbalance makes Vzz more positive, but uneven p orbitals, which aren't counted, often outweigh it.", "The gradient at Au is less sure than the known error says. Those of linear gold(I) were 11 to 38% too small, and those of square-planar gold(III) up to 1.9 mm/s off, most of all where the measured one is near zero.", "The remaining notes are on the crystal's structure and ground state.", "The crystal's relaxation began in space group R-3 with 8 atoms in the primitive cell, and didn't keep that symmetry.", "Without a U, the gap in r²SCAN of a compound with moments on an open d shell can be several times too narrow."]}, "run_times": {"this_property": ["r²SCAN single point with electric field gradients (16 atoms, 168 k-points, spin-polarised): 20 s on 16 vCPUs (Intel Xeon).", "r²SCAN single point (16 atoms, 168 k-points, spin-polarised): 49 s on 16 vCPUs (Intel Xeon).", "Together these used 18 vCPU-minutes."]}}